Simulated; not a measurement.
{"formula": "YCu4As2", "space_group": "P4_2/mnm", "property": "Bader charges", "method": {"name": "r²SCAN, with Bader's analysis of the density", "program": "our DFT code", "known_error": "In our tests on over 100 crystals, our DFT code's and VASP's mean charges of an element differed by 0.01 e in the median, and by about 0.3 e at most, in perchlorates, where our DFT code's match a calculation with all the electrons."}, "notes": ["A Bader charge is not an oxidation state: in a salt it's usually smaller, and in an alloy it also counts how the atoms share the space.", "Our own script averages the atoms' charges, and gives any maximum of the density on a bond between two like atoms of a non-metal or metalloid to those atoms.", "Electrons between the atoms, as in an electride, count as an atom's unless the density has a maximum there."], "values": {"mean_charges_e": {"Y": 1.73, "Cu": 0.06, "As": -0.99}, "mean_basin_volumes_Å3": {"Y": 15.0, "Cu": 12.8, "As": 20.4}}, "structure": {"cell": {"a": 7.39, "c": 3.917}, "sites": [["Y", "2a", 0, 0, 0], ["Cu", "8i", 0.155, 0.5862, 0], ["As", "4f", 0.2875, 0.2875, 0]], "relaxed_in": "r²SCAN", "starting_structure": "a calculated one from the Alexandria database"}, "ground_state": {"method": "r²SCAN", "program": "our DFT code", "energy_above_hull_meV_per_atom": 49, "magnetic_order": "none"}, "run_times": {"this_property": ["Our DFT code, r²SCAN single point with Bader charges (14 atoms, 400 k-points): 77 s on 4 vCPUs (Intel Xeon)."]}}